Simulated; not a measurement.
{"material": "Si₀.₉₀₆₂₅Sn₀.₀₉₃₇₅/Si₀.₈₁₂₅Ge₀.₁₈₇₅ on Si₀.₅Ge₀.₅(001)", "family": "junctions of silicon, germanium and tin", "design": {"substrate": "Si0.5Ge0.5", "face": "001", "first": "Si0.90625Sn0.09375", "second": "Si0.8125Ge0.1875"}, "junction": "Si₀.₉₀₆₂₅Sn₀.₀₉₃₇₅/Si₀.₈₁₂₅Ge₀.₁₈₇₅ on Si₀.₅Ge₀.₅(001)", "substrate": "Si0.5Ge0.5", "face": "001", "method": "VASP. Each layer is strained to the substrate's lattice and relaxed in r²SCAN+rVV10. Its band edges are HSE06's, plus the shift that spin–orbit coupling gives the valence edge in r²SCAN. A superlattice of the two, relaxed in r²SCAN, lines them up. An alloy's conduction edge is the centre of its lowest unfolded valley. Its valence edge comes from the centre of its cell's three top levels, split again by the standard three-band formula, with its parents' calculated splitting under this strain and the cell's own strength of spin–orbit coupling.", "check_against_measurements": {"summary": "Against 19 measured junctions on (001), the barrier for holes missed by 0.10 eV on average, which passed narrowly. Most were measured by only one laboratory each, 17 have pure silicon as one side, and only three differ in tin, by up to 10%. The four barriers for electrons all join silicon to alloys with at most 35% germanium, so those in germanium-rich or tin alloys are unchecked, as are junctions of germanium with its tin alloys, the (110) face and the gaps.", "properties": {"barrier for holes": {"bar": "met", "least_change_taken_as_resolved": "0.2 eV"}, "barrier for electrons": {"bar": "missed, with only four measured junctions against the six needed, though those were 0.05 eV off on average", "least_change_taken_as_resolved": "0.2 eV"}}}, "limits": "The atoms are at rest and the interfaces abrupt. Each layer is taken as coherent and uniform, whether or not it could be grown so. This method's gaps are mostly too small, by up to about 0.3 eV in cubic III–V compounds, 0.5 in cubic II–VI ones and 0.9 in ZnO, so it can close a narrow gap that is really open. Against the centre of the top levels in cells of 256 atoms, in r²SCAN without spin–orbit coupling, an alloy's valence edge was mostly within 0.04 eV, but up to 0.12 too low in alloys of very unlike anions, whose highest, partly localised level lay up to 0.18 above it. The small cell also mixes the valleys, so the conduction edge can lie 0.3 eV above the cell's lowest level, and is then uncertain by about 0.1.", "definition": "A barrier is the step in energy that a carrier meets in passing from the first layer into the second, as the mean of the superlattice's two interfaces. For electrons it is the second layer's conduction edge less the first's, and for holes the first layer's valence edge less the second's.", "barriers_eV": {"HSE06": {"electrons": -0.048, "holes": 0.014}, "HSE06 with spin–orbit coupling": {"electrons": -0.048, "holes": 0.058}}, "alignment_as_calculated": "of type II, with electrons in the second layer and holes in the first, whose edges lie 0.79 eV apart, though its smaller barrier is near enough to zero for the method's error to change the type", "first_layer": {"material": "Si0.90625Sn0.09375", "cell": "one special quasirandom structure of 32 atoms", "unstrained_a_by_Vegards_law_A": 5.535, "mean_strain_in_plane_percent": 0.11, "strain_along_growth_axis_percent": -0.18, "mean_tensile_stress_in_plane_GPa": 0.3, "mean_bond_lengths_A": {"Si–Si": 2.37, "Si–Sn": 2.527, "Sn–Sn": 2.691}, "band_gap_eV": {"HSE06": 0.894, "HSE06 with spin–orbit coupling": 0.839}, "HSE06_valleys_above_conduction_edge_eV": {"Δ": [0.1, 0.09, 0.0], "X": [0.18, 0.2, 0.09], "L": [0.87, 0.9, 0.9, 0.9], "Γ": [1.92]}, "splitting_of_top_two_valence_bands_from_its_parents_under_this_strain_eV": 0.009, "small_cells_own_highest_level_above_the_valence_edge_eV": 0.064, "structure_before_relaxing": {"cell_A": [[7.836, 0.0, 0.0], [0.0, 7.836, 0.0], [0.0, 0.0, 11.059]], "symbols": ["Si", "Si", "Si", "Si", "Si", "Si", "Si", "Si", "Si", "Si", "Si", "Si", "Si", "Si", "Si", "Si", "Si", "Si", "Si", "Si", "Si", "Si", "Sn", "Si", "Si", "Si", "Si", "Si", "Si", "Sn", "Si", "Sn"], "positions_A": [[0.0, 0.0, 0.691], [1.959, 0.0, 2.074], [1.959, 1.959, 3.456], [0.0, 1.959, 4.838], [0.0, 0.0, 6.221], [1.959, 0.0, 7.603], [1.959, 1.959, 8.985], [0.0, 1.959, 10.368], [0.0, 3.918, 0.691], [1.959, 3.918, 2.074], [1.959, 5.877, 3.456], [0.0, 5.877, 4.838], [0.0, 3.918, 6.221], [1.959, 3.918, 7.603], [1.959, 5.877, 8.985], [0.0, 5.877, 10.368], [3.918, 0.0, 0.691], [5.877, 0.0, 2.074], [5.877, 1.959, 3.456], [3.918, 1.959, 4.838], [3.918, 0.0, 6.221], [5.877, 0.0, 7.603], [5.877, 1.959, 8.985], [3.918, 1.959, 10.368], [3.918, 3.918, 0.691], [5.877, 3.918, 2.074], [5.877, 5.877, 3.456], [3.918, 5.877, 4.838], [3.918, 3.918, 6.221], [5.877, 3.918, 7.603], [5.877, 5.877, 8.985], [3.918, 5.877, 10.368]]}, "structure_after_relaxing": {"cell_A": [[7.836, 0.0, 0.0], [0.0, 7.836, 0.0], [0.0, 0.0, 11.05]], "symbols": ["Si", "Si", "Si", "Si", "Si", "Si", "Si", "Si", "Si", "Si", "Si", "Si", "Si", "Si", "Si", "Si", "Si", "Si", "Si", "Si", "Si", "Si", "Sn", "Si", "Si", "Si", "Si", "Si", "Si", "Sn", "Si", "Sn"], "positions_A": [[0.042, -0.009, 0.742], [1.942, -0.004, 2.128], [1.94, 1.938, 3.451], [0.02, 1.937, 4.801], [0.024, 0.001, 6.16], [1.94, 0.014, 7.571], [1.951, 1.955, 8.986], [0.132, 1.951, 10.485], [0.022, 3.94, 0.719], [1.941, 3.921, 2.128], [1.957, 5.895, 3.432], [0.036, 5.89, 4.782], [0.133, 3.908, 6.063], [1.935, 3.898, 7.564], [1.849, 5.875, 8.872], [0.033, 5.903, 10.377], [3.883, 0.091, 0.843], [5.897, 0.019, 2.103], [5.896, 1.959, 3.479], [3.896, 1.937, 4.806], [3.898, -0.023, 6.188], [5.9, -0.077, 7.469], [5.867, 1.852, 9.093], [3.772, 1.947, 10.497], [3.897, 3.832, 0.819], [5.895, 3.898, 2.101], [5.876, 5.875, 3.452], [3.879, 5.888, 4.784], [3.779, 3.926, 6.093], [5.892, 4.001, 7.472], [6.007, 6.001, 8.969], [3.904, 5.896, 10.374]]}}, "second_layer": {"material": "Si0.8125Ge0.1875", "cell": "one special quasirandom structure of 32 atoms", "unstrained_a_by_Vegards_law_A": 5.473, "mean_strain_in_plane_percent": 1.24, "strain_along_growth_axis_percent": -1.11, "mean_tensile_stress_in_plane_GPa": 2.3, "mean_bond_lengths_A": {"Ge–Ge": 2.445, "Si–Ge": 2.401, "Si–Si": 2.368}, "band_gap_eV": {"HSE06": 0.859, "HSE06 with spin–orbit coupling": 0.849}, "HSE06_valleys_above_conduction_edge_eV": {"Δ": [0.23, 0.23, 0.0], "X": [0.32, 0.31, 0.14], "L": [0.91, 0.89, 0.89, 0.91], "Γ": [2.19]}, "splitting_of_top_two_valence_bands_from_its_parents_under_this_strain_eV": 0.136, "small_cells_own_highest_level_above_the_valence_edge_eV": 0.003, "structure_before_relaxing": {"cell_A": [[7.836, 0.0, 0.0], [0.0, 7.836, 0.0], [0.0, 0.0, 10.82]], "symbols": ["Si", "Si", "Si", "Si", "Si", "Si", "Ge", "Si", "Si", "Ge", "Si", "Si", "Si", "Si", "Si", "Si", "Si", "Ge", "Ge", "Si", "Si", "Si", "Si", "Ge", "Si", "Si", "Si", "Si", "Si", "Si", "Si", "Ge"], "positions_A": [[0.0, 0.0, 0.676], [1.959, 0.0, 2.029], [1.959, 1.959, 3.381], [0.0, 1.959, 4.734], [0.0, 0.0, 6.086], [1.959, 0.0, 7.439], [1.959, 1.959, 8.791], [0.0, 1.959, 10.143], [0.0, 3.918, 0.676], [1.959, 3.918, 2.029], [1.959, 5.877, 3.381], [0.0, 5.877, 4.734], [0.0, 3.918, 6.086], [1.959, 3.918, 7.439], [1.959, 5.877, 8.791], [0.0, 5.877, 10.143], [3.918, 0.0, 0.676], [5.877, 0.0, 2.029], [5.877, 1.959, 3.381], [3.918, 1.959, 4.734], [3.918, 0.0, 6.086], [5.877, 0.0, 7.439], [5.877, 1.959, 8.791], [3.918, 1.959, 10.143], [3.918, 3.918, 0.676], [5.877, 3.918, 2.029], [5.877, 5.877, 3.381], [3.918, 5.877, 4.734], [3.918, 3.918, 6.086], [5.877, 3.918, 7.439], [5.877, 5.877, 8.791], [3.918, 5.877, 10.143]]}, "structure_after_relaxing": {"cell_A": [[7.836, 0.0, 0.0], [0.0, 7.836, 0.0], [0.0, 0.0, 10.824]], "symbols": ["Si", "Si", "Si", "Si", "Si", "Si", "Ge", "Si", "Si", "Ge", "Si", "Si", "Si", "Si", "Si", "Si", "Si", "Ge", "Ge", "Si", "Si", "Si", "Si", "Ge", "Si", "Si", "Si", "Si", "Si", "Si", "Si", "Ge"], "positions_A": [[0.023, -0.006, 0.656], [1.952, -0.001, 2.04], [1.956, 1.935, 3.408], [0.025, 1.958, 4.765], [-0.003, -0.008, 6.083], [1.952, -0.028, 7.417], [1.933, 1.963, 8.77], [-0.025, 1.959, 10.158], [-0.025, 3.926, 0.656], [1.951, 3.918, 2.04], [1.956, 5.9, 3.406], [-0.003, 5.877, 4.739], [0.005, 3.925, 6.083], [1.952, 3.946, 7.417], [1.934, 5.873, 8.77], [0.003, 5.878, 10.131], [3.894, -0.008, 0.697], [5.884, -0.029, 2.024], [5.88, 1.985, 3.409], [3.893, 1.958, 4.767], [3.922, -0.008, 6.095], [5.885, -0.001, 7.432], [5.903, 1.955, 8.771], [3.945, 1.959, 10.161], [3.941, 3.927, 0.697], [5.883, 3.947, 2.025], [5.881, 5.853, 3.407], [3.921, 5.877, 4.74], [3.914, 3.925, 6.095], [5.886, 3.918, 7.432], [5.902, 5.881, 8.77], [3.915, 5.878, 10.132]]}}, "superlattice_before_relaxing": {"cell_A": [[7.836, 0.0, 0.0], [0.0, 7.836, 0.0], [0.0, 0.0, 32.812]], "symbols": ["Si", "Si", "Si", "Si", "Si", "Si", "Si", "Si", "Si", "Si", "Si", "Si", "Si", "Si", "Si", "Si", "Si", "Si", "Si", "Si", "Si", "Si", "Sn", "Si", "Si", "Si", "Si", "Si", "Si", "Sn", "Si", "Sn", "Si", "Si", "Si", "Si", "Si", "Si", "Si", "Si", "Si", "Si", "Si", "Si", "Si", "Si", "Si", "Si", "Si", "Si", "Si", "Si", "Si", "Si", "Ge", "Si", "Si", "Ge", "Si", "Si", "Si", "Si", "Si", "Si", "Si", "Ge", "Ge", "Si", "Si", "Si", "Si", "Ge", "Si", "Si", "Si", "Si", "Si", "Si", "Si", "Ge", "Si", "Si", "Si", "Si", "Si", "Ge", "Si", "Si", "Si", "Ge", "Ge", "Si", "Si", "Si", "Si", "Si"], "positions_A": [[0.042, 7.827, 0.742], [1.942, 7.833, 2.128], [1.94, 1.938, 3.451], [0.02, 1.937, 4.801], [0.024, 0.001, 6.16], [1.94, 0.014, 7.571], [1.951, 1.955, 8.986], [0.132, 1.951, 10.485], [0.022, 3.94, 0.719], [1.941, 3.921, 2.128], [1.957, 5.895, 3.432], [0.036, 5.89, 4.782], [0.133, 3.908, 6.063], [1.935, 3.898, 7.564], [1.849, 5.875, 8.872], [0.033, 5.903, 10.377], [3.883, 0.091, 0.843], [5.897, 0.019, 2.103], [5.896, 1.959, 3.479], [3.896, 1.937, 4.806], [3.898, 7.813, 6.188], [5.9, 7.759, 7.469], [5.867, 1.852, 9.093], [3.772, 1.947, 10.497], [3.897, 3.832, 0.819], [5.895, 3.898, 2.101], [5.876, 5.875, 3.452], [3.879, 5.888, 4.784], [3.779, 3.926, 6.093], [5.892, 4.001, 7.472], [6.007, 6.001, 8.969], [3.904, 5.896, 10.374], [0.042, 7.827, 11.792], [1.942, 7.833, 13.178], [1.94, 1.938, 14.501], [0.02, 1.937, 15.851], [0.022, 3.94, 11.769], [1.941, 3.921, 13.178], [1.957, 5.895, 14.482], [0.036, 5.89, 15.832], [3.883, 0.091, 11.894], [5.897, 0.019, 13.154], [5.896, 1.959, 14.529], [3.896, 1.937, 15.856], [3.897, 3.832, 11.869], [5.895, 3.898, 13.151], [5.876, 5.875, 14.503], [3.879, 5.888, 15.834], [0.023, 7.83, 17.231], [1.952, 7.836, 18.615], [1.956, 1.935, 19.983], [0.025, 1.958, 21.34], [7.833, 7.828, 22.658], [1.952, 7.808, 23.992], [1.933, 1.963, 25.345], [7.811, 1.959, 26.733], [7.811, 3.926, 17.231], [1.951, 3.918, 18.615], [1.956, 5.9, 19.981], [7.834, 5.877, 21.314], [0.005, 3.925, 22.658], [1.952, 3.946, 23.993], [1.934, 5.873, 25.345], [0.003, 5.878, 26.706], [3.894, 7.829, 17.272], [5.884, 7.807, 18.599], [5.88, 1.985, 19.984], [3.893, 1.958, 21.342], [3.922, 7.828, 22.67], [5.885, 7.836, 24.007], [5.903, 1.955, 25.347], [3.945, 1.959, 26.736], [3.941, 3.927, 17.272], [5.883, 3.947, 18.6], [5.881, 5.853, 19.982], [3.921, 5.877, 21.315], [3.914, 3.925, 22.67], [5.886, 3.918, 24.007], [5.902, 5.881, 25.345], [3.915, 5.878, 26.707], [0.023, 7.83, 28.056], [1.952, 7.836, 29.439], [1.956, 1.935, 30.807], [0.025, 1.958, 32.165], [7.811, 3.926, 28.056], [1.951, 3.918, 29.44], [1.956, 5.9, 30.806], [7.834, 5.877, 32.138], [3.894, 7.829, 28.096], [5.884, 7.807, 29.423], [5.88, 1.985, 30.809], [3.893, 1.958, 32.167], [3.941, 3.927, 28.097], [5.883, 3.947, 29.424], [5.881, 5.853, 30.806], [3.921, 5.877, 32.14]]}, "superlattice_after_relaxing": {"cell_A": [[7.836, 0.0, 0.0], [0.0, 7.836, 0.0], [0.0, 0.0, 32.812]], "symbols": ["Si", "Si", "Si", "Si", "Si", "Si", "Si", "Si", "Si", "Si", "Si", "Si", "Si", "Si", "Si", "Si", "Si", "Si", "Si", "Si", "Si", "Si", "Sn", "Si", "Si", "Si", "Si", "Si", "Si", "Sn", "Si", "Sn", "Si", "Si", "Si", "Si", "Si", "Si", "Si", "Si", "Si", "Si", "Si", "Si", "Si", "Si", "Si", "Si", "Si", "Si", "Si", "Si", "Si", "Si", "Ge", "Si", "Si", "Ge", "Si", "Si", "Si", "Si", "Si", "Si", "Si", "Ge", "Ge", "Si", "Si", "Si", "Si", "Ge", "Si", "Si", "Si", "Si", "Si", "Si", "Si", "Ge", "Si", "Si", "Si", "Si", "Si", "Ge", "Si", "Si", "Si", "Ge", "Ge", "Si", "Si", "Si", "Si", "Si"], "positions_A": [[-0.017, 7.831, 0.734], [1.967, 7.833, 2.025], [1.975, 1.921, 3.398], [0.027, 1.929, 4.74], [0.029, 0.006, 6.135], [1.937, 0.017, 7.563], [1.95, 1.955, 8.984], [0.139, 1.949, 10.491], [0.006, 3.914, 0.755], [1.967, 3.913, 2.091], [1.962, 5.905, 3.379], [0.05, 5.892, 4.76], [0.141, 3.896, 6.03], [1.93, 3.893, 7.553], [1.846, 5.875, 8.861], [0.039, 5.909, 10.377], [3.936, -0.009, 0.715], [5.87, -0.008, 2.104], [5.864, 1.955, 3.451], [3.892, 1.93, 4.802], [3.895, 7.81, 6.184], [5.905, 7.761, 7.458], [5.867, 1.85, 9.097], [3.764, 1.943, 10.505], [3.913, 3.918, 0.737], [5.87, 3.916, 2.098], [5.873, 5.87, 3.466], [3.866, 5.891, 4.772], [3.773, 3.926, 6.083], [5.898, 3.997, 7.458], [6.01, 6.004, 8.964], [3.9, 5.902, 10.375], [0.059, 7.827, 11.809], [1.934, 7.834, 13.252], [1.928, 1.982, 14.55], [-0.006, 1.968, 15.909], [0.024, 3.945, 11.766], [1.935, 3.931, 13.187], [1.954, 5.864, 14.551], [-0.012, 5.876, 15.868], [3.862, 0.092, 11.919], [5.9, 0.026, 13.142], [5.909, 1.959, 14.523], [3.924, 1.968, 15.851], [3.894, 3.834, 11.873], [5.9, 3.9, 13.146], [5.879, 5.885, 14.482], [3.928, 5.876, 15.857], [0.022, 7.829, 17.22], [1.966, 7.834, 18.584], [1.964, 1.936, 19.959], [0.027, 1.959, 21.321], [7.833, 7.829, 22.648], [1.949, 7.808, 23.994], [1.931, 1.962, 25.356], [7.811, 1.957, 26.752], [7.805, 3.932, 17.23], [1.966, 3.925, 18.587], [1.967, 5.904, 19.963], [7.832, 5.879, 21.291], [0.005, 3.927, 22.647], [1.95, 3.947, 23.994], [1.932, 5.874, 25.353], [0.003, 5.878, 26.723], [3.894, 7.839, 17.194], [5.869, 7.814, 18.568], [5.872, 1.985, 19.971], [3.89, 1.959, 21.338], [3.921, 7.83, 22.671], [5.887, 7.836, 24.01], [5.904, 1.955, 25.358], [3.945, 1.957, 26.755], [3.948, 3.923, 17.204], [5.869, 3.944, 18.58], [5.868, 5.858, 19.959], [3.921, 5.879, 21.314], [3.914, 3.925, 22.67], [5.887, 3.918, 24.01], [5.903, 5.881, 25.355], [3.913, 5.878, 26.725], [0.024, 7.827, 28.083], [1.949, 7.833, 29.48], [1.952, 1.933, 30.857], [0.015, 1.959, 32.22], [7.814, 3.926, 28.078], [1.948, 3.916, 29.478], [1.951, 5.897, 30.854], [7.833, 5.868, 32.207], [3.893, 7.826, 28.128], [5.887, 7.801, 29.462], [5.884, 1.989, 30.84], [3.903, 1.959, 32.205], [3.939, 3.927, 28.124], [5.887, 3.949, 29.451], [5.886, 5.844, 30.853], [3.922, 5.868, 32.185]]}, "run_times": ["r²SCAN+rVV10 relaxation of a strained layer in VASP, 2 runs (32 atoms): 902 to 1,490 s each on 16 vCPUs (AMD EPYC).", "r²SCAN and HSE06 levels of a strained layer in VASP, 2 runs (32 atoms): 703 to 937 s each on 16 vCPUs (AMD EPYC, Intel Xeon).", "r²SCAN levels of a strained layer, without and with spin–orbit coupling, in VASP, 2 runs (32 atoms): 215 to 317 s each on 16 vCPUs (AMD EPYC, Intel Xeon).", "r²SCAN relaxation of the superlattice in VASP (96 atoms): 470 s on 60 vCPUs (Intel Xeon)."]}